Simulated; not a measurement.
{"reaction": "VOCl3 → VOCl2 + Cl", "what": "Loss of Cl from trichlorooxovanadium as a radical, in the gas", "about": "Each species is calculated as one uncharged molecule in vacuum, in its lowest form found, whatever its form in a real solid, liquid or vapour. Molecules are chosen to fill series, and some have never been made.", "series": ["Loss of Cl from MOCl3 as a radical, in the gas", "Loss of X from V(O)X3 as a radical, in the gas"], "method": {"program": "The DFT code, in Gaussian basis sets, with all electrons and scalar relativity (X2C).", "structures": "Shapes, conformers and spins were searched with the learned potential OrbMol-v2. The lowest few of each spin were then relaxed in PBE0-D3(BJ), which also gave the harmonic vibrations. That used x2c-TZVPPall on C and H, and the energies' basis on other atoms.", "energies": "Single points on those structures, each with a search for lower electronic states, in x2c-TZVPPall (quadruple zeta from K on) with added diffuse functions, and with no counterpoise correction. Open shells are unrestricted, and so is a singlet where that lowers it. Each species has the spin that is lowest in ωB97M-V, which is the main method. ωB97M(2) is a double hybrid. Its second-order term can fail badly for a partly filled d shell, above all in the first row.", "CCSD(T)": "On restricted Hartree–Fock orbitals, in x2c-TZVPPall, plus MP2's change on going to x2c-QZVPPall with added diffuse functions. Hf to Hg instead have cc-pwCVTZ-PP and cc-pwCVQZ-PP, with core potentials. The valence is correlated, with any shells just under it, and the rest is frozen. It isn't extrapolated to a complete basis.", "thermal_terms": "An ideal gas at 1 bar, of rigid rotors with PBE0-D3(BJ)'s unscaled harmonic vibrations. The entropy of modes under about 100 cm⁻¹ is damped by Grimme's formula. Only one conformer counts, so entropies and free energies of floppy molecules are rough. All the methods share these terms, and the spin–orbit shift.", "charges_and_bond_orders": "Intrinsic charges and spin populations come from the DFT code's own form of intrinsic atomic orbitals, and bond orders are Wiberg–Mayer indices in similar orbitals.", "spin_orbit_coupling": "Only degenerate radicals' first-order lowering is counted, from their PBE0 orbitals, or for a free atom from the DFT code's built-in PBE atom."}, "check_against_measurements": "On 30 measured transition metals' bond enthalpies (nearly all to F, Cl or methyl, and none of them to Zr or Hf), ωB97M-V is off by a mean of 18 kJ/mol (4.8%), and passes the marks that were set beforehand. Its changes between like molecules are 23% off, and 47 of the 49 clear ones have the right sign. The other methods' mean errors are PBE0-D3(BJ) 3.7%, r²SCAN-D4 6.2%, ωB97M(2) 5.3%, CCSD(T) 3.8% on 25. CCSD(T)'s leaves out 1 case with a free Cu atom or opposed spins, withheld by a rule made after this check showed that such values can be far off.", "check_of_the_search": "Of 139 random reactions that were searched again, with 2.5 times the effort and other random starts, 0 of 263 species and 2 of 32 saddles came out over 4 kJ/mol lower. The largest fall in a barrier was 41 kJ/mol (13%). The reaction enthalpies moved by a mean of 0.1 kJ/mol (0.04%). That leaves out 1 whose repeat hadn't ended.", "products_less_reactants": {"enthalpy_at_298_K_kJ_per_mol": {"ωB97M-V": 294.8, "PBE0-D3(BJ)": 313.5, "r²SCAN-D4": 357.8, "ωB97M(2)": 349.0, "CCSD(T)": 318.8}, "agreement": "The 5 values agree on its sign. They span 63 kJ/mol, or 21% of ωB97M-V's.", "its_parts_kJ_per_mol": {"ωB97M-V electronic energy": 301.6, "spin–orbit shift": -3.7, "PBE0-D3(BJ) zero-point energy": -6.6, "heating to 298 K": 3.4}, "PBE0-D3(BJ)_entropy_at_298_K_J_per_mol_K": 150, "ωB97M-V_Gibbs_energy_at_1_bar_kJ_per_mol": {"298 K": 250, "500 K": 220, "700 K": 191}, "D3(BJ)_dispersion's_part_of_PBE0's_value_kJ_per_mol": 7.7}, "the_broken_bond_in_PBE0-D3(BJ)": {"ligand": "Cl", "distances_Å": {"V–Cl": 2.128}, "bond_order": 0.99, "relaxed_force_constant_N_per_m": 281, "ligand's_intrinsic_charge_e": -0.29, "ligand's_Bader_charge_e": -0.46, "electronic_energy_to_part_the_unrelaxed_fragments_kJ_per_mol": 343, "their_relaxation_afterwards_kJ_per_mol": {"the rest": -23, "the ligand": 0}}, "ceilings_on_the_rate": {"method": "A rough ceiling, as no path was searched: the equilibrium constant, times the rate at which the two products would rejoin if every collision of hard spheres 5 Å across did so, and at most kT/h. A barrier to rejoining, a change of spin or the need to line up makes the real rate lower, perhaps by powers of ten. It's the forward rate alone, in the high-pressure limit, so a small molecule at a reactor's pressure can be far slower, and a surface far faster. The rates aren't checked against measurements, and an error of 10 kJ/mol changes one 8-fold at 300 °C. The methods share their entropies, whose error can be tenfold too, and isn't in the spread.", "200 °C": {"log10_of_the_rate_per_s": {"ωB97M-V": -14.9, "PBE0-D3(BJ)": -17.0, "r²SCAN-D4": -21.9, "ωB97M(2)": -20.9, "CCSD(T)": -17.6}, "spread_across_methods_in_powers_of_ten": 7.0, "in_ωB97M-V": {"set_by": "the products' parting", "ΔH_kJ_per_mol": 295, "log10_of_the_prefactor_of_exp(−ΔH/RT)_per_s": 17.7}}, "300 °C": {"log10_of_the_rate_per_s": {"ωB97M-V": -9.3, "PBE0-D3(BJ)": -11.0, "r²SCAN-D4": -15.0, "ωB97M(2)": -14.2, "CCSD(T)": -11.5}, "spread_across_methods_in_powers_of_ten": 5.7, "in_ωB97M-V": {"set_by": "the products' parting", "ΔH_kJ_per_mol": 295, "log10_of_the_prefactor_of_exp(−ΔH/RT)_per_s": 17.6}}, "400 °C": {"log10_of_the_rate_per_s": {"ωB97M-V": -5.4, "PBE0-D3(BJ)": -6.8, "r²SCAN-D4": -10.2, "ωB97M(2)": -9.6, "CCSD(T)": -7.2}, "spread_across_methods_in_powers_of_ten": 4.9, "in_ωB97M-V": {"set_by": "the products' parting", "ΔH_kJ_per_mol": 295, "log10_of_the_prefactor_of_exp(−ΔH/RT)_per_s": 17.5}}}, "species": [{"species": "VOCl3", "name": "trichlorooxovanadium", "formula": "Cl3OV", "spin": "singlet", "starts_relaxed": {"by the learned potential": 16, "by DFT, until clearly higher": 3}, "in_PBE0-D3(BJ)": {"bonds_to_the_centre": [{"ligand": "O", "count": 1, "distances_Å": {"V–O": 1.538}, "bond_order": 2.14, "relaxed_force_constant_N_per_m": 937, "ligand's_intrinsic_charge_e": -0.35}, {"ligand": "Cl", "count": 3, "distances_Å": {"V–Cl": 2.127}, "bond_order": 0.99, "relaxed_force_constant_N_per_m": 281, "ligand's_intrinsic_charge_e": -0.29}], "angles_degrees": {"Cl–V–Cl": [111], "Cl–V–O": [108]}, "centre's_charge_e": {"intrinsic": 1.22, "Bader": 2.04}, "dipole_moment_D": 0.58, "highest_filled_level_eV": -9.7, "orbital_gap_eV": 5.36, "zero_point_energy_kJ_per_mol": 21.3, "entropy_at_298_K_J_per_mol_K": 342, "strongest_harmonic_infrared_bands_[cm⁻¹,km/mol]": [[424, 10], [523, 271], [1153, 155]], "atoms_Å": "V 0.000 0.000 0.000; O 0.363 -1.494 0.053; Cl 0.093 0.634 -2.029; Cl 1.406 1.069 1.187; Cl -1.968 0.236 0.773"}}, {"species": "VOCl2", "name": "dichlorooxovanadium", "formula": "Cl2OV", "spin": "doublet", "⟨S²⟩_in_ωB97M-V": 0.762, "starts_relaxed": {"by the learned potential": 16, "by DFT, until clearly higher": 5}, "in_PBE0-D3(BJ)": {"bonds_to_the_centre": [{"ligand": "O", "count": 1, "distances_Å": {"V–O": 1.549}, "bond_order": 2.14, "relaxed_force_constant_N_per_m": 902, "ligand's_intrinsic_charge_e": -0.43}, {"ligand": "Cl", "count": 2, "distances_Å": {"V–Cl": 2.159}, "bond_order": 0.88, "relaxed_force_constant_N_per_m": 256, "ligand's_intrinsic_charge_e": -0.42}], "angles_degrees": {"Cl–V–Cl": [125], "Cl–V–O": [117]}, "centre's_charge_e": {"intrinsic": 1.28, "Bader": 1.89}, "centre's_intrinsic_spin_population": 1.17, "dipole_moment_D": 0.39, "highest_filled_level_eV": -8.68, "orbital_gap_eV": 4.49, "zero_point_energy_kJ_per_mol": 14.7, "entropy_at_298_K_J_per_mol_K": 327, "strongest_harmonic_infrared_bands_[cm⁻¹,km/mol]": [[116, 1], [400, 23], [529, 161], [1131, 222]], "atoms_Å": "V 0.000 0.000 0.000; O 0.641 -0.913 -1.075; Cl 0.152 2.135 -0.288; Cl -0.975 -0.963 1.669"}}, {"species": "Cl", "name": "chlorine atom", "formula": "Cl", "smiles": "[Cl]", "spin": "doublet", "⟨S²⟩_in_ωB97M-V": 0.752}], "run_times": ["search over shapes, conformers and spins, with the learned potential OrbMol-v2, 2 runs (4 to 5 atoms): 15 to 25 s each on 4 vCPUs (AMD EPYC).", "PBE0-D3(BJ) relaxations and vibrations, in the DFT code, 3 runs (1 to 5 atoms): 5 to 658 s each on 4 vCPUs (AMD EPYC, Intel Xeon).", "single points in four functionals, with PBE0's charges and bond orders, in the DFT code, 3 runs (1 to 5 atoms): 7 to 109 s each on 4 vCPUs (AMD EPYC, Intel Xeon).", "CCSD(T) in a triple-zeta basis, and MP2 in a quadruple-zeta one, in the DFT code, 2 runs (4 to 5 atoms): 49 to 179 s each on 8 vCPUs (AMD EPYC).", "CCSD(T) in a triple-zeta basis, and MP2 in a quadruple-zeta one, in the DFT code (1 atoms): 4 s on 4 vCPUs (AMD EPYC).", "PBE0-D3(BJ) single points of the two unrelaxed fragments, in the DFT code (4 atoms): 12 s on 4 vCPUs (AMD EPYC)."]}